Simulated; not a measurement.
{"formula": "CdTe0.114Se0.886", "space_group": "F-43m", "property": "random alloy", "of": {"alloy": "CdTe1-xSex", "x": 0.886}, "method": {"name": "r²SCAN+rVV10 on a special quasirandom cell of 70 atoms, at 0 K and without the entropy of mixing; the gap is HSE06's without spin–orbit coupling, self-consistent on one k-point, plus what a dense mesh adds in the end members, and with degenerate band edges averaged", "program": "The DFT code, and icet 4.0 for the arrangement", "known_error": "In our tests on 14 alloys of tetrahedral semiconductors, the gap (with spin–orbit coupling, where that was calculated) was on average 0.2 eV narrower than the measured one (mostly at low temperature); and six alloys' interaction parameters lay on average 0.03 eV from those fitted to phase diagrams, usually above."}, "notes": ["The cell holds only 4 Te atoms, so it is a rough stand-in for a random alloy, above all for the bowing.", "The distances are means over each shared site's 4 nearest atoms.", "The formation energy is relative to hcp Cd, trigonal Se and trigonal Te.", "Our list of phases has no other structure of this formula, so none was compared."], "structure": {"cell": {"a": 6.147}, "sites": [["Cd", "4a", 0, 0, 0], [{"Te": 0.114, "Se": 0.886}, "4c", 0.25, 0.25, 0.25]], "relaxed_in": "r²SCAN+rVV10", "starting_structure": "one between the relaxed CdTe and CdSe, both begun in the structure of CdTe, which is a measured one from the Crystallography Open Database"}, "values": {"band_gap_eV": 1.47, "band_gap_with_spin_orbit_eV": 1.33, "gap_type": "direct", "valence_top_at": "Γ", "conduction_bottom_at": "Γ", "bowing_at_this_x_eV": 0.62, "bowing_with_spin_orbit_eV": 0.73, "end_members_gaps_in_this_structure_eV": {"CdTe": 1.57, "CdSe": 1.52}, "mixing_energy_meV_per_atom": 4.2, "interaction_parameter_eV_per_shared_site": 0.082, "formation_energy_eV_per_atom": -0.698, "density_g_per_cm3": 5.63, "volume_Å3_per_atom": 29.04, "volume_above_vegards_law_percent": -0.1, "mean_nearest_neighbour_distances_Å": {"Cd–Te": 2.79, "Cd–Se": 2.65}}, "ground_state": {"method": "r²SCAN+rVV10", "program": "dft", "energy_above_hull_meV_per_atom": 4}, "notes_on_the_results": {"notes": ["The gap with spin–orbit coupling is HSE06's, less the 0.14 eV that the coupling takes from r²SCAN+rVV10's gap in this cell.", "The structure is the supercell's average, in CdTe's symmetry, and the atoms lie up to 0.21 Å from its sites. A learned potential took the relaxation's first steps, and DFT finished it."]}, "run_times": {"this_property": ["r²SCAN+rVV10 single point, 7 runs (2 atoms): from 3 s (8×8×8 k-mesh) to 13 s (5×5×5 k-mesh) on 4 vCPUs, summing to 53 s.", "r²SCAN+rVV10 relaxation, 2 runs (2 atoms): 12 s (5×5×5 k-mesh, 5 steps) and 19 s (7×7×7 k-mesh, 4 steps) on 4 vCPUs (Intel Xeon).", "r²SCAN+rVV10 relaxation (70 atoms, 2×2×2 k-mesh, 4 steps): 8.8 min on 16 vCPUs (AMD EPYC).", "r²SCAN+rVV10 single point with band energies, 6 runs (2 atoms): from 2 s (5×5×5 k-mesh, bands at 2 k-points) to 4 s (35 k-points, bands at 2 k-points) on 4 vCPUs, summing to 19 s.", "r²SCAN+rVV10 single point with band energies (70 atoms, 1 k-point, bands at 1 k-point): 59 s on 16 vCPUs (AMD EPYC).", "r²SCAN+rVV10+SOC single point with band energies, 4 runs (2 atoms): from 7 s (35 k-points, bands at 2 k-points) to 15 s (5×5×5 k-mesh, bands at 6 k-points) on 4 vCPUs, summing to 44 s.", "r²SCAN+rVV10+SOC single point with band energies (70 atoms, 1 k-point, bands at 1 k-point): 56 min on 16 vCPUs (Intel Xeon).", "The learned potential PET-MAD, relaxations of the shaken end members, with the choice of their supercell (70 atoms): 28 s on 4 vCPUs (Intel Xeon).", "HSE06 single point with band energies, 4 runs (2 atoms, bands at 2 k-points): from 7 s (6×6×6 k-mesh) to 18 s (35 k-points) on 16 vCPUs (AMD EPYC), summing to 41 s.", "icet and the learned potential PET-MAD, search for a special quasirandom structure, and its relaxation to start DFT from (70 atoms): 23 s on 4 vCPUs (Intel Xeon).", "HSE06 single point with unfolded bands (70 atoms, 1 k-point, bands at 1 k-point): 16 min on 32 vCPUs (Intel Xeon).", "Together these used 26 vCPU-hours.", "Of these, the runs added for a random alloy's supercell used 26 vCPU-hours.", "Its runs, timed or not, include those on its pure end members."]}}